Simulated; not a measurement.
{"formula": "WSe2", "space_group": "P6_3/mmc", "property": "large polarons", "method": {"name": "r²SCAN+rVV10, by Fröhlich's model and Feynman's solution of it, from the band masses, the Born charges and the vibrations at Γ, with the response to a field in r²SCAN", "program": "dft", "known_error": "In our tests on six simple semiconductors and halides, the electrons' coupling lay within 20% of the value that follows from measurements in five (listed by Devreese, arXiv:cond-mat/0004497) and was half of it in CuCl (whose measured phonon we took from memory), and holes, edges of d or f bands and compounds of Pb, Bi or Po weren't tested."}, "notes": ["Spin–orbit coupling is left out. Where the edge is made of the p, d or f levels of W or Se, it can change a mass severalfold, and the other values change with the mass.", "Masses are in electron masses, at the polar phonons' energy from each band edge, and α is the Fröhlich coupling. The model leaves out short-range forces, which can trap a carrier whatever its α.", "Here k is in the reciprocal vectors of the cell that is given.", "The remaining notes are on the crystal's structure and ground state.", "The gap in r²SCAN+rVV10 is typically 20 to 30% too narrow, by our tests."], "caution": "Some of these results are doubtful; see the notes after them.", "structure": {"cell": {"a": 3.3, "c": 13.15}, "sites": [["W", "2c", "1/3", "2/3", 0.25], ["Se", "4f", "1/3", "2/3", 0.6233]], "relaxed_in": "r²SCAN+rVV10", "starting_structure": "a measured one from the Crystallography Open Database"}, "values": {"electron_frohlich_coupling": 0.013, "electron_polaron_binding_meV": 0.42, "electron_polaron_mass_m_e": 0.5, "hole_frohlich_coupling": 0.017, "hole_polaron_binding_meV": 0.55, "hole_polaron_mass_m_e": 0.83, "mean_longitudinal_polar_phonon_meV": 32}, "ground_state": {"method": "r²SCAN+rVV10", "program": "dft", "energy_above_hull_meV_per_atom": 0, "magnetic_order": "none"}, "notes_on_the_results": {"notes": ["ε∞ is 11.73 and ε₀ is 11.9, and 1/ε∞ − 1/ε₀, as a mean over directions, is 0.000909. The longitudinal polar modes that screen most lie between 31 and 38 meV.", "Electrons, at a point near k = (0.18, 0.18, 0): the conductivity mass is 0.50, and α uses ⟨√m⟩² = 0.50. Summed over the polar modes, α is 0.01, and with a mean phonon of 32 meV the length √(ħ/2mω) is 15.5 Å. The polaron is bound by 0.42 meV, and its mass is 0.50.", "Holes, at Γ: the conductivity mass is 0.83, and α uses ⟨√m⟩² = 0.83. Summed over the polar modes, α is 0.02, and with a mean phonon of 32 meV the length √(ħ/2mω) is 11.9 Å. The polaron is bound by 0.55 meV, and its mass is 0.83.", "With so narrow a calculated gap, ε∞ and a light band's mass can be far off, and the polarons' values with them."]}, "run_times": {"this_property": ["r²SCAN+rVV10 finite-difference Γ-point phonons with their ground state (6 atoms, 128 k-points): 44 s on 16 vCPUs (AMD EPYC).", "r²SCAN DFPT permittivity and Born charges with their ground state (6 atoms, 128 k-points, 128-point k-mesh for the field's response in a reduced basis): 79 s on 4 vCPUs (AMD EPYC).", "r²SCAN+rVV10 single point with band energies, 3 runs (6 atoms, 98 k-points): from 3 s (bands at 1 k-point) to 10 s (bands at 42 k-points) on 4 vCPUs, summing to 21 s.", "Together these used 18 vCPU-minutes."]}}